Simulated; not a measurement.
{"material": "Y₃Ge₅ on AlSb(001)", "family": "semiconductors under one contact", "design": {"semiconductor": "AlSb", "face": "(001)", "contact": "Y3Ge5"}, "name": "Y₃Ge₅ on AlSb(001)", "semiconductor": "AlSb", "semiconductor_face": "(001)", "contact": "Y3Ge5", "contact_structure": "AlB₂ type with ordered vacancies", "contact_space_group": "P-62m", "spin": "none, so any magnetic order is left out", "terminating_element": null, "segregated_element": null, "method": "Periodic cells of alternating semiconductor and contact, each with two interfaces and its own orientation of the contact, which takes the strain. The learned potential PET-MAD chose each cell's endings and arrangement. Our DFT code then relaxed all but the semiconductor's middle in r²SCAN (PAW, 480 eV). A barrier joins r²SCAN's Fermi level to the bulk's HSE06 band edges through the electrostatic potential in that middle, with spin–orbit coupling in the valence edge. It and the interface energy are means of the cell's two interfaces. The interface energy is against the bulk semiconductor and the strained contact, whose strain energy is the learned potential's, at the chemical potentials given, which are in the middle of any range that is left free, and against the pure element for any added atoms. That with no reservoir has each cell at the potentials that favour it least, of those that the two crystals allow. A relaxation has settled once its forces are under 0.12 eV/Å and the next step promises under 0.03 eV, or once they are under 0.35 eV/Å and two steps have gained under 0.03 eV.", "check_against_measurements": {"summary": "The calculated electron barriers were compared with 84 published values, for cleanly laid metals and a few silicides on 16 semiconductors, and their difference between two semiconductors under one contact was 0.42 eV off (root mean square), or 0.38 eV without two partly finished cases. Diamond, SiC, GaN and ZnO were then set aside, as their barriers had been 0.6 to 1.2 eV off in separate checks of changing the contact, and on the other eleven it was 0.30 eV off, against 0.58 eV for predicting none, with barriers that were 0.16 eV too low on average, and nearly 0.4 eV on ZnS, ZnTe and CdTe. The difference between two contacts on one III–V crystal was worse than predicting none, and so was that between two nitrides or other such compounds on Si or Ge. On Ge, counting a later comparison, six of the seven contacts that were calculated under 0.35 eV measure 0.49 to 0.60. The ordered alloys, InAs, GaSb, AlSb, AlP, BP, BAs, BeTe, CdSe, the polar faces of CdS, compound contacts on any of these but Si and Ge, hole barriers, interface energies and the effect of changing the face are unchecked.", "properties": {"electron barrier": {"bar": "missed, with an error in a change of 0.42 eV, against a bar of 0.40 and 1.50 for predicting no change, once two partly finished cases are counted", "least_change_taken_as_resolved": "0.45 eV"}}, "failed": {"a barrier's change between two contacts on one III–V crystal": "an error in a change of 0.22 eV, against a bar of 0.40 and 0.17 for predicting no change", "a barrier's change between two nitrides or other such compounds on Si or Ge": "an error in a change of 0.36 eV, against a bar of 0.40 and 0.26 for predicting no change"}}, "notes": ["every interface is clean and at 0 K; the search lets the outer 3 to 4 Å of each crystal mix, which for a reactive metal can take up most or all of the contact, as that may be only 11 Å thick", "the search is short and can miss the lowest arrangement, and the barriers have no image lowering or band bending", "the k-mesh is shifted to leave out the zone's centre, so states at a band's very edge aren't sampled; a negative barrier means that the Fermi level lies in the band, and its size is rough", "VASP supplied the band edges' small steps from the k-mesh to the true extrema, and the spin–orbit shift"], "caution": "Some of these results are doubtful; see the notes after them.", "electron_barrier_eV": 0.98, "hole_barrier_eV": 0.6, "hse06_band_gap_eV": 1.57, "interface_energy_J_per_m2": 0.12, "interface_energy_with_no_reservoir_J_per_m2": 0.56, "values_are": "means over the cells", "cells_without_a_result": 0, "barrier_standard_error_eV": 0.15, "barrier_standard_error_is": "from the difference between a cell's two interfaces", "chemical_potentials_against_the_elements_eV": {"Al": -0.27, "Sb": -0.27, "Y": -1.02, "Ge": -0.61}, "cells": [{"contact_face": "(10-10)", "contact_strains_percent": [4.7, -5.0], "area_angstrom2": 114.6, "formula": "Al46Ge54Sb48Y38", "electron_barrier_eV": 0.98, "hole_barrier_eV": 0.6, "interface_energy_J_per_m2": 0.12, "rough_electron_barriers_at_the_semiconductors_upper_and_lower_faces_from_the_field_in_its_middle_eV": [0.83, 1.12], "k_mesh": [4, 2, 1], "largest_force_eV_per_angstrom": 0.103, "relaxation_settled": true, "thickest_mixed_layer_angstrom": 1.5, "contact_atoms": 92, "contact_atoms_over_3.6_angstrom_from_the_semiconductors": 69, "structure_from_the_learned_potential": {"lattice_angstrom": [[8.74, 0.0, 0.0], [0.0, 13.11, 0.0], [0.008, 5.772, 42.306]], "species": ["Ge", "Ge", "Ge", "Ge", "Y", "Y", "Y", "Y", "Ge", "Ge", "Ge", "Ge", "Y", "Y", "Ge", "Ge", "Ge", "Ge", "Y", "Y", "Al", "Al", "Al", "Al", "Y", "Sb", "Sb", "Sb", "Sb", "Sb", "Sb", "Al", "Al", "Al", "Al", "Al", "Al", "Sb", "Sb", "Sb", "Sb", "Sb", "Sb", "Al", "Al", "Al", "Al", "Al", "Al", "Sb", "Sb", "Sb", "Sb", "Sb", "Sb", "Al", "Al", "Al", "Al", "Al", "Al", "Sb", "Sb", "Sb", "Sb", "Sb", "Sb", "Al", "Al", "Al", "Al", "Al", "Al", "Sb", "Sb", "Sb", "Sb", "Sb", "Sb", "Al", "Al", "Al", "Al", "Al", "Al", "Sb", "Sb", "Sb", "Sb", "Sb", "Sb", "Al", "Al", "Al", "Al", "Al", "Al", "Sb", "Sb", "Sb", "Sb", "Sb", "Sb", "Al", "Al", "Al", "Al", "Al", "Al", "Ge", "Sb", "Sb", "Sb", "Sb", "Sb", "Y", "Sb", "Ge", "Y", "Y", "Y", "Y", "Ge", "Ge", "Ge", "Ge", "Ge", "Ge", "Ge", "Ge", "Y", "Y", "Y", "Y", "Y", "Y", "Y", "Y", "Ge", "Ge", "Ge", "Ge", "Ge", "Ge", "Ge", "Ge", "Y", "Y", "Y", "Y", "Ge", "Ge", "Ge", "Ge", "Ge", "Ge", "Ge", "Ge", "Ge", "Ge", "Ge", "Ge", "Y", "Y", "Y", "Y", "Y", "Y", "Y", "Y", "Ge", "Ge", "Ge", "Ge", "Ge", "Ge", "Ge", "Ge", "Y", "Y", "Y", "Y", "Ge", "Ge", "Ge", "Ge"], "cartesian_positions_angstrom": [[0.004, 7.537, -15.271], [4.374, 7.592, -15.251], [4.376, 1.034, -15.129], [0.007, 0.997, -15.086], [2.173, 9.602, -14.764], [6.579, 9.603, -14.76], [6.552, 3.098, -14.686], [2.2, 3.096, -14.684], [4.38, 11.609, -14.526], [4.381, 5.178, -14.37], [0.011, 5.129, -14.344], [0.008, 11.613, -14.367], [6.524, 12.994, -13.138], [2.236, 12.982, -13.128], [0.011, 8.443, -12.998], [4.383, 8.447, -12.893], [0.004, 2.111, -12.789], [4.373, 1.992, -12.748], [6.576, 6.579, -12.668], [2.187, 6.582, -12.667], [5.657, 10.4, -11.752], [3.056, 10.36, -11.742], [6.571, 2.307, -11.311], [2.169, 2.304, -11.309], [8.729, 10.633, -11.256], [2.199, 4.629, -10.138], [6.548, 4.631, -10.136], [6.596, 13.012, -10.023], [2.146, 13.008, -10.022], [6.573, 8.506, -10.007], [2.148, 8.49, -9.993], [0.002, 4.432, -8.605], [4.371, 4.401, -8.566], [4.364, 8.701, -8.482], [4.369, 13.051, -8.5], [8.741, 0.067, -8.437], [8.726, 8.703, -8.428], [4.372, 2.189, -7.014], [4.372, 6.52, -6.931], [4.371, 10.892, -6.948], [0.001, 2.278, -6.971], [0.0, 6.521, -6.928], [0.001, 10.945, -6.95], [6.555, 10.925, -5.408], [6.555, 2.185, -5.408], [6.555, 6.555, -5.408], [2.185, 10.925, -5.408], [2.185, 2.185, -5.408], [2.185, 6.555, -5.408], [6.555, 0.0, -3.863], [6.555, 4.37, -3.863], [6.555, 8.74, -3.863], [2.185, 0.0, -3.863], [2.185, 4.37, -3.863], [2.185, 8.74, -3.863], [0.0, 8.74, -2.318], [0.0, 13.11, -2.318], [0.0, 4.37, -2.318], [4.37, 8.74, -2.318], [4.37, 13.11, -2.318], [4.37, 4.37, -2.318], [0.0, 10.925, -0.772], [0.0, 2.185, -0.772], [0.0, 6.555, -0.772], [4.37, 10.925, -0.772], [4.37, 2.185, -0.772], [4.37, 6.555, -0.772], [2.185, 6.555, 0.772], [2.185, 10.925, 0.772], [2.185, 2.185, 0.772], [6.555, 6.555, 0.772], [6.555, 10.925, 0.772], [6.555, 2.185, 0.772], [2.185, 8.74, 2.318], [2.185, 0.0, 2.318], [2.185, 4.37, 2.318], [6.555, 8.74, 2.318], [6.555, 0.0, 2.318], [6.555, 4.37, 2.318], [4.37, 4.37, 3.863], [4.37, 8.74, 3.863], [4.37, 13.11, 3.863], [0.0, 4.37, 3.863], [0.0, 8.74, 3.863], [0.0, 13.11, 3.863], [4.37, 6.555, 5.408], [4.37, 10.925, 5.408], [4.37, 2.185, 5.408], [0.0, 6.555, 5.408], [0.0, 10.925, 5.408], [0.0, 2.185, 5.408], [6.554, 2.183, 6.958], [6.552, 6.476, 6.928], [6.552, 11.006, 6.928], [2.183, 2.181, 6.928], [2.187, 6.582, 6.965], [2.187, 10.906, 6.967], [2.209, 4.386, 8.434], [6.559, 8.743, 8.386], [2.209, 13.093, 8.453], [6.528, 4.356, 8.528], [6.531, 13.121, 8.535], [2.188, 8.746, 8.64], [0.041, 4.485, 9.946], [0.037, 12.981, 9.971], [4.318, 4.362, 10.057], [4.325, 13.103, 10.075], [4.563, 8.751, 10.086], [8.556, 8.748, 10.087], [4.189, 2.183, 11.298], [0.17, 2.187, 11.359], [4.408, 6.521, 11.683], [8.707, 6.524, 11.687], [4.417, 10.955, 11.724], [8.695, 10.948, 11.731], [2.193, 8.733, 11.994], [6.433, 2.247, 12.806], [2.339, 2.217, 12.977], [2.197, 12.297, 13.629], [2.198, 5.248, 13.636], [6.556, 12.215, 13.691], [6.557, 5.41, 13.708], [4.35, 6.953, 15.115], [0.037, 6.948, 15.118], [4.379, 0.259, 15.337], [0.006, 0.248, 15.337], [0.015, 10.804, 15.371], [4.371, 10.811, 15.38], [0.006, 4.381, 15.502], [4.376, 4.378, 15.512], [2.184, 2.323, 15.858], [6.568, 2.332, 15.888], [6.561, 8.866, 15.876], [2.196, 8.888, 15.956], [6.566, 12.15, 17.506], [6.566, 5.599, 17.519], [2.195, 12.153, 17.49], [2.195, 5.607, 17.488], [0.009, 1.166, 17.683], [-0.001, 7.704, 17.619], [4.378, 1.169, 17.681], [4.389, 7.704, 17.624], [0.017, 3.668, 18.07], [0.011, 10.182, 18.0], [4.381, 3.668, 18.069], [4.386, 10.182, 18.006], [6.565, 2.146, 19.635], [6.567, 8.711, 19.639], [2.196, 2.147, 19.633], [2.193, 8.706, 19.64], [0.014, 12.624, 19.639], [0.016, 6.124, 19.619], [4.383, 12.63, 19.636], [4.38, 6.121, 19.622], [0.014, 3.628, 21.111], [0.014, 10.189, 21.146], [4.384, 3.629, 21.121], [4.384, 10.194, 21.13], [0.012, 1.149, 21.635], [0.011, 7.716, 21.663], [4.381, 1.148, 21.637], [4.382, 7.72, 21.655], [6.569, 5.613, 21.697], [6.566, 12.16, 21.734], [2.192, 5.613, 21.698], [2.196, 12.16, 21.733], [6.567, 2.344, 23.471], [6.569, 8.898, 23.512], [2.198, 2.345, 23.471], [2.195, 8.898, 23.51], [0.013, 4.511, 23.564], [0.013, 11.046, 23.606], [4.383, 4.522, 23.546], [4.382, 11.041, 23.592], [0.016, 7.0, 24.223], [0.016, 0.435, 24.189], [4.386, 6.997, 24.203], [4.386, 0.423, 24.187], [6.572, 5.401, 25.559], [6.557, 11.923, 25.616], [2.196, 5.402, 25.56], [2.207, 11.923, 25.615], [0.012, 2.995, 25.57], [0.012, 9.541, 25.658], [4.384, 2.988, 25.545], [4.382, 9.546, 25.655]]}, "structure_relaxed_in_r2scan": {"lattice_angstrom": [[8.74, 0.0, 0.0], [0.0, 13.11, 0.0], [0.009, 5.811, 42.257]], "species": ["Ge", "Ge", "Ge", "Ge", "Y", "Y", "Y", "Y", "Ge", "Ge", "Ge", "Ge", "Y", "Y", "Ge", "Ge", "Ge", "Ge", "Y", "Y", "Al", "Al", "Al", "Al", "Y", "Sb", "Sb", "Sb", "Sb", "Sb", "Sb", "Al", "Al", "Al", "Al", "Al", "Al", "Sb", "Sb", "Sb", "Sb", "Sb", "Sb", "Al", "Al", "Al", "Al", "Al", "Al", "Sb", "Sb", "Sb", "Sb", "Sb", "Sb", "Al", "Al", "Al", "Al", "Al", "Al", "Sb", "Sb", "Sb", "Sb", "Sb", "Sb", "Al", "Al", "Al", "Al", "Al", "Al", "Sb", "Sb", "Sb", "Sb", "Sb", "Sb", "Al", "Al", "Al", "Al", "Al", "Al", "Sb", "Sb", "Sb", "Sb", "Sb", "Sb", "Al", "Al", "Al", "Al", "Al", "Al", "Sb", "Sb", "Sb", "Sb", "Sb", "Sb", "Al", "Al", "Al", "Al", "Al", "Al", "Ge", "Sb", "Sb", "Sb", "Sb", "Sb", "Y", "Sb", "Ge", "Y", "Y", "Y", "Y", "Ge", "Ge", "Ge", "Ge", "Ge", "Ge", "Ge", "Ge", "Y", "Y", "Y", "Y", "Y", "Y", "Y", "Y", "Ge", "Ge", "Ge", "Ge", "Ge", "Ge", "Ge", "Ge", "Y", "Y", "Y", "Y", "Ge", "Ge", "Ge", "Ge", "Ge", "Ge", "Ge", "Ge", "Ge", "Ge", "Ge", "Ge", "Y", "Y", "Y", "Y", "Y", "Y", "Y", "Y", "Ge", "Ge", "Ge", "Ge", "Ge", "Ge", "Ge", "Ge", "Y", "Y", "Y", "Y", "Ge", "Ge", "Ge", "Ge"], "cartesian_positions_angstrom": [[0.003, 7.528, -15.237], [4.373, 7.597, -15.272], [4.374, 0.986, -15.088], [0.003, 1.011, -15.113], [2.159, 9.583, -14.74], [6.586, 9.583, -14.74], [6.55, 3.082, -14.647], [2.196, 3.082, -14.649], [4.372, 11.559, -14.496], [4.373, 5.191, -14.385], [0.004, 5.148, -14.375], [0.003, 11.621, -14.442], [6.518, 12.956, -13.146], [2.226, 12.958, -13.147], [0.003, 8.397, -12.938], [4.372, 8.426, -12.881], [0.001, 1.927, -12.737], [4.372, 2.026, -12.753], [6.553, 6.558, -12.653], [2.194, 6.556, -12.654], [5.674, 10.386, -11.791], [3.07, 10.39, -11.793], [6.568, 2.278, -11.321], [2.175, 2.278, -11.322], [8.742, 10.693, -11.32], [2.2, 4.603, -10.146], [6.545, 4.604, -10.146], [6.606, 13.004, -10.021], [2.14, 13.004, -10.022], [6.581, 8.528, -10.015], [2.162, 8.528, -10.016], [0.002, 4.434, -8.603], [4.372, 4.403, -8.563], [4.37, 8.722, -8.504], [4.372, 13.052, -8.512], [8.742, 0.088, -8.432], [8.742, 8.741, -8.444], [4.37, 2.187, -7.005], [4.37, 6.542, -6.936], [4.37, 10.897, -6.945], [0.0, 2.29, -6.952], [0.0, 6.546, -6.937], [0.0, 10.962, -6.94], [6.555, 10.925, -5.408], [6.555, 2.185, -5.408], [6.555, 6.555, -5.408], [2.185, 10.925, -5.408], [2.185, 2.185, -5.408], [2.185, 6.555, -5.408], [6.555, 0.0, -3.863], [6.555, 4.37, -3.863], [6.555, 8.74, -3.863], [2.185, 0.0, -3.863], [2.185, 4.37, -3.863], [2.185, 8.74, -3.863], [0.0, 8.74, -2.318], [0.0, 13.11, -2.318], [0.0, 4.37, -2.318], [4.37, 8.74, -2.318], [4.37, 13.11, -2.318], [4.37, 4.37, -2.318], [0.0, 10.925, -0.772], [0.0, 2.185, -0.772], [0.0, 6.555, -0.772], [4.37, 10.925, -0.772], [4.37, 2.185, -0.772], [4.37, 6.555, -0.772], [2.185, 6.555, 0.772], [2.185, 10.925, 0.772], [2.185, 2.185, 0.772], [6.555, 6.555, 0.772], [6.555, 10.925, 0.772], [6.555, 2.185, 0.772], [2.185, 8.74, 2.318], [2.185, 0.0, 2.318], [2.185, 4.37, 2.318], [6.555, 8.74, 2.318], [6.555, 0.0, 2.318], [6.555, 4.37, 2.318], [4.37, 4.37, 3.863], [4.37, 8.74, 3.863], [4.37, 13.11, 3.863], [0.0, 4.37, 3.863], [0.0, 8.74, 3.863], [0.0, 13.11, 3.863], [4.37, 6.555, 5.408], [4.37, 10.925, 5.408], [4.37, 2.185, 5.408], [0.0, 6.555, 5.408], [0.0, 10.925, 5.408], [0.0, 2.185, 5.408], [6.557, 2.181, 6.964], [6.553, 6.507, 6.94], [6.553, 10.983, 6.942], [2.183, 2.18, 6.93], [2.187, 6.589, 6.97], [2.187, 10.904, 6.971], [2.208, 4.383, 8.427], [6.561, 8.745, 8.434], [2.206, 13.1, 8.45], [6.53, 4.365, 8.512], [6.532, 13.118, 8.529], [2.19, 8.748, 8.637], [0.04, 4.487, 9.946], [0.038, 12.988, 9.979], [4.323, 4.359, 10.052], [4.325, 13.114, 10.078], [4.524, 8.759, 10.104], [8.598, 8.759, 10.109], [4.197, 2.194, 11.296], [0.167, 2.199, 11.363], [4.405, 6.512, 11.679], [8.719, 6.524, 11.689], [4.408, 10.969, 11.723], [8.712, 10.959, 11.737], [2.207, 8.735, 12.23], [6.442, 2.243, 12.832], [2.331, 2.199, 12.994], [2.203, 12.273, 13.686], [2.205, 5.237, 13.652], [6.555, 12.195, 13.74], [6.559, 5.409, 13.744], [4.345, 6.93, 15.185], [0.043, 6.92, 15.193], [4.383, 0.24, 15.37], [0.007, 0.245, 15.351], [0.018, 10.816, 15.445], [4.369, 10.807, 15.438], [0.014, 4.359, 15.493], [4.377, 4.363, 15.514], [2.19, 2.315, 15.858], [6.57, 2.333, 15.91], [6.565, 8.871, 15.888], [2.194, 8.897, 15.953], [6.565, 12.154, 17.537], [6.569, 5.604, 17.548], [2.197, 12.156, 17.527], [2.194, 5.602, 17.517], [0.012, 1.175, 17.679], [-0.003, 7.709, 17.629], [4.377, 1.185, 17.679], [4.394, 7.71, 17.626], [0.014, 3.651, 18.048], [0.005, 10.164, 18.005], [4.379, 3.658, 18.061], [4.388, 10.161, 18.0], [6.567, 2.135, 19.626], [6.569, 8.705, 19.636], [2.195, 2.139, 19.618], [2.195, 8.705, 19.622], [0.013, 12.695, 19.645], [0.018, 6.162, 19.63], [4.382, 12.703, 19.641], [4.377, 6.165, 19.631], [0.01, 3.61, 21.134], [0.012, 10.175, 21.131], [4.383, 3.614, 21.113], [4.382, 10.189, 21.102], [0.011, 1.15, 21.645], [0.01, 7.718, 21.668], [4.382, 1.155, 21.633], [4.384, 7.735, 21.656], [6.568, 5.621, 21.694], [6.565, 12.172, 21.739], [2.196, 5.62, 21.694], [2.2, 12.174, 21.736], [6.567, 2.345, 23.443], [6.574, 8.898, 23.468], [2.199, 2.346, 23.443], [2.192, 8.897, 23.462], [0.014, 4.522, 23.538], [0.013, 11.048, 23.57], [4.381, 4.508, 23.518], [4.382, 11.032, 23.559], [0.015, 6.989, 24.223], [0.014, 0.426, 24.191], [4.382, 6.977, 24.171], [4.382, 0.403, 24.158], [6.567, 5.39, 25.534], [6.56, 11.917, 25.591], [2.198, 5.388, 25.535], [2.207, 11.918, 25.591], [0.012, 3.003, 25.537], [0.012, 9.524, 25.632], [4.383, 2.99, 25.524], [4.383, 9.528, 25.641]]}}], "notes_on_the_results": {"notes": ["in its cell the two crystals have mixed, so the interface isn't abrupt: the barrier there is that of the mixed layer found, and not of the contact's own crystal and face, and the interface energy includes the heat of that reaction, as far as this thin cell and short search let it go", "the search could add or remove atoms at the chemical potentials given, as if from a reservoir, and the interface energy includes what that gained; had the two crystals been their only source, with pure elements left over, the same cells would give 0.56 J/m², or less if those elements reacted in turn"]}, "run_times": ["structure search with the learned potential PET-MAD (186 atoms): 710 s on 16 vCPUs (Intel Xeon).", "r²SCAN relaxation in our DFT code (186 atoms): 592 s on 60 vCPUs (AMD EPYC).", "r²SCAN single point in our DFT code (186 atoms): 1,183 s on 60 vCPUs (AMD EPYC)."]}